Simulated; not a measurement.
{"property": "formation energy and charge levels of a defect in a 2D semiconductor or insulator", "host": "monolayer PtSe₂ (1T)", "formula": "PtSe2", "defect": "O on a site of Se beside a vacancy on a site of Se in the same plane of atoms", "symbol": "O_Se–v_Se", "series": ["Atoms on a site of Se, beside a vacancy on a site of Se in the same plane of atoms, in monolayer PtSe₂, with what is put in changing", "Monolayers with O on the site of an anion beside a vacancy on the site of an anion in the same plane of atoms, with the host changing"], "method": "Plane-wave PAW DFT in our DFT code, on a free-standing monolayer that repeats only in its plane, with no symmetry and no vibrations. r²SCAN+rVV10 made 76 rough relaxations in a cell of 36 sites at one k-point, from different sites, remade bonds, random moves and net spins, and from the lowest neutral shapes among 120 relaxations in a learned potential. The search had no starts from the learned potential PET-MAD. In 3,051 other cases its starts gave a neutral form over 0.1 eV (4% of a typical gap) below the other first starts' in 1.0%, and such a form of another defect in 2.4%. That test covered only neutral states. r²SCAN+rVV10 relaxed the lowest few at each charge in the main cell of 75 sites at Γ, and HSE06, which has no dispersion here, relaxed the lowest few of those, and each charge's shape at the next. r²SCAN+rVV10 also tried HSE06's lowest. rev-vdW-DF2 relaxed only r²SCAN+rVV10's lowest, or failing that HSE06's. Each of these three functionals has its own lattice, which is held. Forces were brought under 0.025 eV/Å. The charges from −2 to +2 were tried. The screened hybrid is a single point on HSE06's structure. It is r²SCAN with a share of exact exchange that follows the sheet's calculated screening, from 6% at short range to 100% at long range. Spin–orbit coupling is only in the values that name it, which are single points with any moment along the normal. Each listed charge's lowest state in the main cell was tested by our DFT code's search for lower electronic states. A charged cell is corrected to a lone defect by our own form of the dielectric-slab correction (after Komsa and others, Phys. Rev. X 4, 031044), with r²SCAN+rVV10's static polarisabilities and the far atoms' potentials.", "lab_check_and_known_error": "This kind missed its lab check for levels, sites and ionisation energies, and passed it for the type of doping. The levels were measured by tunnelling in Mo and W dichalcogenides on substrates, while these sheets are free, and are themselves uncertain by 0.1 to 0.35 eV. With spin–orbit shifts added, HSE06's one-electron levels missed 21 measured depths by 0.30 eV on average (14% of the gap, against a mark of 10%), mostly by being shallower, and ordered 87% of clearly different pairs rightly. Its charge transition levels missed 12 by 0.29 eV (15%), the screened hybrid's by 0.27 (14%), and both ordered only 55% rightly. HSE06 had the measured type of doping in 24 of 26 cases, and the site, shape or spin in 10 of 14, some of them measured on thicker crystals, and two hosts' ionisation energies missed by 3% on average. Before doubtful measurements were set aside those were 25 of 29, 10 of 15 and, for three hosts, 6%. No formation energy was checked against a measurement. In r²SCAN+rVV10, and mostly in Mo and W dichalcogenides, a cell about twice as large moved formation energies and levels by 0.02 eV on average (under 1% of the mean energy or gap), though a shallow carrier's can move by 0.2. In that functional VASP repeated 49 formation energies to 0.02 eV on average (0.7% of their mean size), and 99 levels to under 0.01 eV (0.3% of the gap). In 59 cases from across this kind, a search with three times the starts found an HSE06 state that was over 0.1 eV lower (4% of a typical gap) at 10 of 195 charges, by up to 0.85 eV, though at none in a Mo or W dichalcogenide.", "definitions": "A defect counts as named while its guests stay near their sites and no other atom leaves its own by most of a bond. Other defects of the same atoms, such as swaps, weren't searched in full. Charge transition levels are thermodynamic, between the lowest shapes and spins found at each charge, and include the weakly screened energy of charging a sheet in vacuum. Of the band gaps, only the screened hybrid's and G₀W₀'s have that energy too, so a level just beyond another method's edge (a negative depth) can be inside a free sheet's gap. The screened hybrid's depths can be a few tenths of an eV too large, as its gap is mostly wider than G₀W₀'s and lacks spin–orbit coupling. A substrate or a dielectric would narrow the gap, and make donors and acceptors shallower. A carrier spreads over the cell if its mean weight on the outer half of the atoms is over 60% of that on all. A charge that is only such a carrier isn't counted, and a method that doesn't hold a charge has no value for its levels. A defect that is positive at mid-gap acts as a donor, and one that is negative as an acceptor, while a neutral one may still be a deep trap. There two charges are given where a level lies within 0.1 eV, and a neutral defect's spread carrier counts as given up. The screening length is 2π times the in-plane polarisability. One-electron levels are Kohn–Sham eigenvalues above that method's valence band, aligned by the far atoms with no charge correction. They're among the ten bands on either side of the last filled one, less those that spread over the cell. Without spin or spin–orbit coupling each holds two electrons. HSE06's solid reservoirs have r²SCAN+rVV10's cells, which are scaled to its own minimum unless they hold layers, chains or molecules. In a limit that is rich in one of the host's elements, the monolayer sets the other's, and no further compound is considered. A method in which the monolayer is unstable against its elements has no such limits. Heights count from the bent sheet, and nearest atoms are in Å from the defect's middle, with z along the normal. Moments are Hirshfeld's. A small v is a vacancy.", "notes": ["HSE06 suits metals poorly, so its formation energies that rest on metallic Pt are less sure, though the levels don't rest on that. In HSE06, r²SCAN+rVV10 and rev-vdW-DF2 that metal has a cohesion of about 4.9, 6.1 and 5.9 eV an atom.", "In HSE06 the level to the charge +2 lies well inside the valence band, and isn't listed.", "In HSE06 the level to the charge -2 lies well inside the conduction band, and isn't listed."], "host_values": {"lattice_constants_Å": {"HSE06": [3.692], "r²SCAN+rVV10": [3.684], "rev-vdW-DF2": [3.719]}, "bonds_in_HSE06_Å": {"Pt–Se": [2.5]}, "band_gap_eV": {"HSE06": 1.98, "screened hybrid": 2.47, "r²SCAN+rVV10": 1.57, "rev-vdW-DF2": 1.3, "r²SCAN+rVV10 with spin–orbit coupling": 1.4, "G₀W₀ from r²SCAN, on HSE06's structure": 2.35}, "valence_band_from_the_vacuum_eV": {"HSE06": -6.13, "screened hybrid": -6.44, "r²SCAN+rVV10": -5.95, "rev-vdW-DF2": -5.86, "r²SCAN+rVV10 with spin–orbit coupling": -5.75}, "static_screening_length_in_r²SCAN+rVV10_Å": 45.9, "formation_energy_eV_per_formula_unit": {"HSE06": -1.55, "r²SCAN+rVV10": -1.06, "rev-vdW-DF2": -0.88}}, "formation_energy_when_neutral_eV": {"caution": "Some of these results are doubtful; see the notes after them.", "from O₂ gas and solid Se (P3_121)": {"HSE06": 2.93, "r²SCAN+rVV10": 2.44, "rev-vdW-DF2": 2.07}, "on the two limits": "They are lower bounds, since a guest's own compounds with the host's elements may form first, which can raise them by several eV.", "Pt-rich, with O from O₂ gas": {"HSE06": 1.38, "r²SCAN+rVV10": 1.38, "rev-vdW-DF2": 1.19}, "Se-rich, with O from O₂ gas": {"HSE06": 2.93, "r²SCAN+rVV10": 2.44, "rev-vdW-DF2": 2.07}, "notes_on_the_results": {"caution": ["The defect overlaps its images, so this value depends on the cell's size. In r²SCAN+rVV10 it moves by +0.16 eV from Γ to the zone's boundary."]}}, "energy_to_part_it_into_its_two_neutral_defects_eV": {"HSE06": -0.04, "r²SCAN+rVV10": -0.04, "rev-vdW-DF2": -0.04}, "charge_with_the_Fermi_level_at_mid_gap": {"HSE06": "0", "screened hybrid": "0", "r²SCAN+rVV10": "0", "rev-vdW-DF2": "0"}, "charges_stable_within_the_gap": {"HSE06": [1, 0, -1], "screened hybrid": [1, 0, -1]}, "charge_transition_levels": [{"transition": "(+1/0)", "from_the_vacuum_eV": {"HSE06": -5.77, "screened hybrid": -5.83, "r²SCAN+rVV10": -5.85, "rev-vdW-DF2": -5.86, "r²SCAN+rVV10 with spin–orbit coupling": -5.83}, "above_the_valence_band_eV": {"HSE06": 0.36, "screened hybrid": 0.61, "r²SCAN+rVV10": 0.1, "rev-vdW-DF2": 0.01, "r²SCAN+rVV10 with spin–orbit coupling": -0.08}, "below_the_conduction_band_eV": {"HSE06": 1.62, "screened hybrid": 1.86, "r²SCAN+rVV10": 1.47, "rev-vdW-DF2": 1.3, "r²SCAN+rVV10 with spin–orbit coupling": 1.47}}, {"transition": "(0/-1)", "from_the_vacuum_eV": {"HSE06": -4.67, "screened hybrid": -4.64, "r²SCAN+rVV10": -4.54, "rev-vdW-DF2": -4.51, "r²SCAN+rVV10 with spin–orbit coupling": -4.52}, "above_the_valence_band_eV": {"HSE06": 1.47, "screened hybrid": 1.8, "r²SCAN+rVV10": 1.41, "rev-vdW-DF2": 1.35, "r²SCAN+rVV10 with spin–orbit coupling": 1.23}, "below_the_conduction_band_eV": {"HSE06": 0.51, "screened hybrid": 0.67, "r²SCAN+rVV10": 0.16, "rev-vdW-DF2": -0.05, "r²SCAN+rVV10 with spin–orbit coupling": 0.17}}], "agreement_of_the_methods": "HSE06, r²SCAN+rVV10 and rev-vdW-DF2 agree on the sign of the formation energy from the elements, and span 0.86 eV, or 29% of the largest. HSE06, screened hybrid, r²SCAN+rVV10 and rev-vdW-DF2 agree on its charge at mid-gap. From the vacuum, the 4 functionals' (+1/0) levels span 0.09 eV, or 5% of HSE06's gap. From the vacuum, the 4 functionals' (0/-1) levels span 0.16 eV, or 8% of HSE06's gap.", "states": [{"charge": 1, "method": "HSE06", "net_spin_μB": 1, "structure": "One O lies 0.60 Å inwards from a site of Se, with 3 Pt at 2.12, 2.16 and 2.18 Å. A site of Se is empty, and around it Pt–Pt is 3.59, 3.62 and 3.81 Å, against 3.69 Å in the perfect sheet. The two sites are 3.69 Å apart, in one plane of atoms. The sheet bends by 0.2 Å across the cell.", "largest_moments_μB": ["Se 0.14", "Se 0.13", "Pt 0.12", "Pt 0.11", "Se 0.09", "Pt 0.08"], "Bader_charges_e": ["O -0.90"], "one_electron_levels_in_the_gap_eV": {"HSE06": ["0.31: up, filled, 66% on Se, 32% on Pt", "1.32: up, empty, 55% on Se, 44% on Pt", "1.45: up, empty, 54% on Se, 45% on Pt", "0.84: down, empty, 60% on Se, 37% on Pt", "1.65: down, empty, 55% on Se, 44% on Pt", "1.77: down, empty, 56% on Se, 43% on Pt"], "r²SCAN+rVV10 with spin–orbit coupling": ["0.06: filled", "0.26: empty", "0.77: empty", "0.96 (×2): empty", "1.15: empty"]}, "charge_correction_eV": 0.7, "nearest_atoms": ["O 0.92 -1.60 0.57", "Pt -0.77 -0.61 -0.23", "Pt 2.67 -0.60 -0.20", "Pt 0.92 -3.63 -0.20", "Pt -2.72 2.66 -0.07", "Pt 0.86 2.62 -0.17", "Se -0.98 -2.67 -1.49", "Se 0.92 0.56 -1.56", "Se 2.81 -2.70 -1.53", "Se -2.67 0.51 -1.29", "Se -0.95 3.74 -1.40", "Se -2.59 -1.57 1.20", "Se 2.60 1.48 1.18", "Se 4.49 -1.62 1.20", "Se 2.71 -4.70 1.17", "Se -0.86 -4.70 1.21", "Se -4.50 1.59 1.30", "Se 0.87 4.69 1.22", "Se -2.74 4.76 1.25"]}, {"charge": 0, "method": "HSE06", "net_spin_μB": 0, "structure": "One O lies 0.60 Å inwards from a site of Se, with 3 Pt at 2.14 and 2.16 (×2) Å. A site of Se is empty, and around it Pt–Pt is 3.52, 3.55 and 3.74 Å, against 3.69 Å in the perfect sheet. The two sites are 3.69 Å apart, in one plane of atoms. The sheet bends by 0.2 Å across the cell.", "Bader_charges_e": ["O -0.91"], "one_electron_levels_in_the_gap_eV": {"HSE06": ["0.54: filled, 62% on Se, 36% on Pt", "1.60: empty, 54% on Se, 45% on Pt", "1.71: empty, 55% on Se, 44% on Pt"], "r²SCAN+rVV10 with spin–orbit coupling": ["0.26 (×2): filled", "1.01 (×2): empty", "1.19 (×2): empty"]}, "nearest_atoms": ["O 0.93 -1.59 0.56", "Pt 2.65 -0.60 -0.23", "Pt 0.92 -3.62 -0.20", "Pt -0.79 -0.57 -0.26", "Pt -2.70 2.65 -0.10", "Pt 0.82 2.60 -0.20", "Se -0.97 -2.69 -1.51", "Se 2.80 -2.70 -1.55", "Se 0.91 0.55 -1.59", "Se -2.68 0.52 -1.33", "Se -0.96 3.73 -1.44", "Se 2.57 1.47 1.17", "Se -2.60 -1.55 1.19", "Se -0.87 -4.68 1.21", "Se 0.85 4.68 1.21", "Se 4.48 -1.62 1.18", "Se -4.49 1.59 1.28", "Se 2.72 -4.69 1.18", "Se -2.73 4.75 1.24"], "next_states_found": [{"higher_by_eV": {"HSE06": 0.31}, "net_spin_μB": 2, "structure": "One O lies 0.61 Å inwards and 0.05 Å sideways from a site of Se, with 3 Pt at 2.13 (×2) and 2.15 Å. A site of Se is empty, and around it Pt–Pt is 3.62, 3.65 and 3.84 Å, against 3.69 Å in the perfect sheet. The two sites are 3.70 Å apart, in one plane of atoms. The sheet bends by 0.2 Å across the cell."}]}, {"charge": -1, "method": "HSE06", "net_spin_μB": 1, "structure": "One O lies 0.61 Å inwards from a site of Se, with 3 Pt at 2.14 Å. A site of Se is empty, and around it Pt–Pt is 3.60, 3.63 and 3.83 Å, against 3.69 Å in the perfect sheet. The two sites are 3.69 Å apart, in one plane of atoms. The sheet bends by 0.2 Å across the cell.", "largest_moments_μB": ["Pt 0.38", "Se 0.35", "Pt 0.35", "Se 0.34", "Pt -0.29", "Se -0.28"], "Bader_charges_e": ["O -0.91"], "one_electron_levels_in_the_gap_eV": {"HSE06": ["0.31: up, filled, 67% on Se, 30% on Pt", "0.74: up, filled, 59% on Se, 40% on Pt", "1.88: up, empty, 56% on Se, 44% on Pt", "0.57: down, filled, 63% on Se, 36% on Pt", "1.80: down, empty, 55% on Se, 44% on Pt"], "r²SCAN+rVV10 with spin–orbit coupling": ["0.27: filled", "0.44: filled", "0.76: filled", "1.21: empty", "1.27: empty", "1.37: empty"]}, "charge_correction_eV": 0.75, "nearest_atoms": ["O 0.93 -1.62 0.55", "Pt -0.78 -0.59 -0.23", "Pt 0.92 -3.62 -0.21", "Pt 2.66 -0.59 -0.21", "Pt -2.73 2.69 -0.05", "Pt 0.87 2.64 -0.16", "Se 2.80 -2.69 -1.55", "Se 0.91 0.59 -1.53", "Se -0.97 -2.81 -1.58", "Se -2.65 0.55 -1.26", "Se -0.96 3.74 -1.37", "Se 2.61 1.49 1.18", "Se -2.60 -1.57 1.18", "Se -0.87 -4.67 1.20", "Se 4.49 -1.62 1.18", "Se 2.73 -4.67 1.18", "Se 0.87 4.73 1.22", "Se -4.54 1.62 1.28", "Se -2.77 4.80 1.24"], "next_states_found": [{"higher_by_eV": {"HSE06": 0.22}, "net_spin_μB": 3, "structure": "One O lies 0.60 Å inwards and 0.06 Å sideways from a site of Se, with 3 Pt at 2.14 Å. A site of Se is empty, and around it Pt–Pt is 3.66, 3.69 and 3.86 Å, against 3.69 Å in the perfect sheet. The two sites are 3.68 Å apart, in one plane of atoms. The sheet bends by 0.1 Å across the cell."}]}], "lowest_neutral_shapes_of_the_search": [{"method": "r²SCAN+rVV10, roughly, in the small cell", "above_the_lowest_eV": 0.0, "net_spin_μB": 0, "structure": "One O lies 0.58 Å inwards from a site of Se, with 3 Pt at 2.16 and 2.18 (×2) Å. A site of Se is empty, and around it Pt–Pt is 3.55 (×2) and 3.76 Å, against 3.68 Å in the perfect sheet. The two sites are 3.69 Å apart, in one plane of atoms."}, {"method": "r²SCAN+rVV10, roughly, in the small cell", "above_the_lowest_eV": 1.72, "net_spin_μB": 0, "structure": "One Se lies 0.20 Å outwards and 1.34 Å sideways from a site of Se, with 1 O at 1.76 Å and 2 Pt at 2.46 and 2.51 Å. From it, that site's other neighbours are 1 Pt at 3.78 Å. One O lies 0.37 Å beyond the sheet's outer plane of atoms, with 1 Se at 1.76 Å and 1 Pt at 2.11 Å. A site of Se is empty, and around it Pt–Pt is 3.36, 3.70 and 4.01 Å, against 3.68 Å in the perfect sheet. A site of Se is empty, and around it Pt–Pt is 3.22, 3.31 and 3.42 Å, against 3.68 Å in the perfect sheet."}, {"method": "r²SCAN+rVV10, roughly, in the small cell", "above_the_lowest_eV": 2.13, "net_spin_μB": 0, "structure": "One Pt lies 0.80 Å along the normal and 0.74 Å sideways from a site of Pt, with 1 O at 2.02 Å, 3 Se at 2.37 (×2) and 2.65 Å and 1 Pt at 3.10 Å. From it, that site's other neighbours are 1 Se at 3.83 Å. One O lies 0.36 Å inwards and 0.45 Å sideways from a site of Se, with 3 Pt at 2.02, 2.10 and 2.19 Å. A site of Se is empty, and around it Pt–Pt is 3.69 Å, against 3.68 Å in the perfect sheet."}], "run_times": ["r²SCAN+rVV10 single point in our DFT code (36 atoms): 16 s on 4 vCPUs (AMD EPYC).", "r²SCAN+rVV10 rough relaxations of the search, up to eight in turn, in our DFT code, 17 runs (35 atoms): 45 to 699 s each on 4 vCPUs (AMD EPYC 9755).", "relaxations with a learned potential, and not DFT (35 atoms): 2 s on one shared H100.", "r²SCAN+rVV10 single point in our DFT code, 7 runs (74 to 75 atoms): 33 to 154 s each on 16 vCPUs (AMD EPYC, AMD EPYC 9755).", "r²SCAN+rVV10 relaxation in our DFT code, 10 runs (74 atoms): 126 to 251 s each on 16 vCPUs (AMD EPYC 9755).", "HSE06 single point in our DFT code (75 atoms): 195 s on 16 vCPUs (AMD EPYC).", "HSE06 relaxation in our DFT code, 12 runs (74 atoms): 12 to 29 s each on one H100.", "HSE06 search for a lower electronic state in our DFT code, 5 runs (74 atoms): 36 to 103 s each on one H100.", "r²SCAN+rVV10 search for a lower electronic state in our DFT code, 6 runs (74 atoms): 322 to 1,326 s each on 16 vCPUs (AMD EPYC 9755, Intel Xeon 6975P-C).", "screened hybrid single point in our DFT code (75 atoms): 23 s on one H200.", "screened hybrid single point with a search for a lower electronic state in our DFT code, 5 runs (74 atoms): 40 to 94 s each on one H100.", "rev-vdW-DF2 single point in our DFT code (75 atoms): 33 s on 16 vCPUs (AMD EPYC).", "rev-vdW-DF2 relaxation with a search for a lower electronic state in our DFT code, 5 runs (74 atoms): 108 to 442 s each on 16 vCPUs (AMD EPYC 9755).", "r²SCAN+rVV10 spin–orbit single point in our DFT code (75 atoms): 12 s on one H100.", "r²SCAN+rVV10 spin–orbit single point with a search for a lower electronic state in our DFT code, 5 runs (74 atoms): 18 to 38 s each on one H100."]}